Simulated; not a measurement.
{"material": "amorphous SiO₂/largely crystalline HfO₂ with an oxide layer of Ti, at 10.9×10¹⁴ cations/cm²", "family": "thinner and thicker dipole layers between amorphous silica and largely crystalline hafnia", "design": {"dopant": "Ti", "codopant": null, "share": 50, "cations": 12}, "added_cations_1e14_per_cm2": {"Ti": 10.88}, "method": "Learned potentials made this structure. NEP89 quenched the two films, and PET-MAD relaxed them, and then, with every mass set to 25 u, melted the middle of the stack at 5000 K, held it at 3200 K for 4.5 ps, cooled it to 1400 K in 9 ps and then to 100 K, and relaxed it. r²SCAN at 500 eV (PAW, Γ point, dipole correction) then relaxed it for up to 12 steps, towards 0.12 eV/Å. Atoms tagged 0 stayed where the potentials put them, and those tagged 2 moved as one body. The undoped stacks' and crystalline oxides' values were calculated beforehand in the DFT code, with the same PAW files. A threshold shift is the vacuum step of a blank, which is the same stack with a layer of HfO₂, less this stack's. The blank's layer has as many cations as this one. What HSE06 adds to the blank is taken from a blank with eight. No cell was tested for whether bonds still join the silica to the hafnia.", "check_against_measurements": "At this dose the method failed its check. With La, Al and Y, mean shifts from the blank were 0.37 V off, where predicting no shift gives 0.29, though the three came out in the measured order. From the stack with no layer, which wasn't the check's zero, they were 0.20 V off. The measured values were interpolated or scaled from other doses, and the other elements and quantities are unchecked at this one. Measured with Ti alone, in other stacks: about +0.25 V for 1 nm of its oxide (Maeng et al., Applied Physics Letters 96, 082905, 2010).", "limits": "There is no silicon channel, gate metal or fixed charge, and the layer was put at the interface by hand. The potentials have no explicit long-range electrostatics. PET-MAD's energies favour large dipoles more than r²SCAN's do, so it probably exaggerates differences between layers. The slab's free faces can set its gap. The melt's height is fixed by an assumed volume for each oxide, which the added thickness mostly repeats.", "note": "This is one small glass. Its step scatters from glass to glass by 0.6 to 1.2 V, depending on the layer, so only the mean of many is a prediction. A state's shares are as the DFT code divides it among the atoms, and another division would give other shares.", "zero_of_the_shifts": "The blank only adds HfO₂ to HfO₂, which should shift nothing, yet its vacuum step lies 0.41 ± 0.05 V from that of the stack with no layer, for an unknown cause. So the zero of these shifts is unsure by about that much, and those from the blank were mostly more negative than the measured ones. This layer's mean shift is negative from the blank and positive from the stack with no layer, so the calculation doesn't show which way it moves a threshold.", "threshold_shift_of_all_cells_V": {"mean": -0.198, "standard_error": 0.073, "cells": 126, "mean_from_the_stack_with_no_layer": 0.211}, "r2SCAN": {"vacuum_step_hafnia_less_silica_eV": -0.449, "slab_gap_eV": 2.2, "highest_filled_state_shares": {"O": 0.96, "Si": 0.0, "Hf": 0.04, "Ti": 0.0}, "lowest_empty_state_shares": {"O": 0.18, "Si": 0.0, "Hf": 0.02, "Ti": 0.8}, "threshold_shift_V": -1.576, "largest_force_left_eV_per_angstrom": 0.082, "dopants": {"Ti": {"effective_coordination_number": 4.68, "oxygen_bond_angstrom": 1.895, "share_of_its_oxygens_on_Si": 0.26, "share_of_its_oxygens_on_Hf": 0.74}}, "Si_O_Si_bridges": 41, "oxygens_on_one_Si": 14, "O_O_bonds": 0}, "structure_from_the_learned_potentials": {"cell_angstrom": [10.5, 10.5, 30.0], "elements": "O Si Si Si O O O Si O O O O O O O Si O O Si Si O O Si O O Si O O Si O Si O Si O Si O O O Si O O O O O Si Si O O O Si O O O O Si O O Si O O O O O Si O Si O Si Si Si O O O O O Hf O Hf O O Hf Hf Hf Hf Hf O O O Hf O O O O Hf O Hf O O O O O O O O O O O O O Hf O Hf Hf O Hf Hf O O O O Hf Hf O O O Hf O O Hf O Hf Hf Hf O O O Hf O O O O Hf O O Ti O O O Ti O Ti O O O O O O O Ti Ti O O Ti O Ti O O Ti O Ti O O Ti O O Ti O O O Ti", "tags": "111010100110101011000100100011101000011111101111011010101000010100111010111121111111212121222221221212221222122122211111211122211122221122122121111111111111111111111111111111111111", "positions_angstrom": [[9.604, 0.766, 18.45], [7.046, 10.395, 9.716], [10.113, 10.408, 10.44], [6.634, 8.382, 7.361], [6.807, 0.439, 18.347], [3.826, 2.789, 8.676], [8.101, 3.056, 11.815], [9.465, 2.589, 8.128], [0.504, 2.255, 7.665], [2.643, 6.937, 16.621], [4.286, 9.718, 12.57], [0.215, 10.23, 7.622], [6.491, 10.08, 11.207], [9.564, 5.928, 5.941], [6.241, 1.272, 9.305], [0.152, 10.073, 5.987], [2.136, 5.236, 11.36], [5.352, 3.438, 10.655], [8.408, 1.641, 5.692], [4.251, 2.934, 7.136], [5.741, 6.997, 7.363], [4.293, 1.142, 10.922], [5.97, 5.375, 7.284], [7.142, 5.053, 6.22], [6.624, 5.479, 11.379], [5.689, 0.572, 5.954], [8.088, 7.968, 6.817], [10.138, 7.206, 8.252], [9.55, 2.559, 11.33], [0.37, 6.092, 13.196], [5.682, 4.949, 10.172], [8.391, 1.663, 7.326], [2.952, 6.414, 10.598], [6.766, 9.087, 8.803], [2.854, 0.858, 5.999], [1.548, 0.157, 5.327], [4.211, 0.313, 5.284], [0.957, 0.635, 9.815], [0.302, 7.361, 9.722], [0.112, 3.684, 11.829], [4.321, 5.822, 9.949], [8.159, 6.67, 15.842], [1.919, 7.135, 9.553], [4.683, 4.481, 6.837], [8.442, 8.819, 20.247], [5.247, 0.31, 11.959], [1.237, 3.48, 15.283], [9.44, 2.529, 9.72], [3.076, 2.492, 6.074], [4.958, 6.078, 14.533], [10.462, 8.807, 10.484], [6.43, 4.784, 8.719], [8.662, 0.007, 9.712], [9.149, 4.119, 7.732], [3.968, 8.212, 12.947], [2.651, 0.53, 7.61], [8.588, 5.293, 13.694], [9.586, 7.378, 6.718], [9.504, 0.503, 5.293], [8.792, 3.213, 5.293], [6.974, 1.133, 5.103], [10.27, 6.139, 10.666], [6.045, 9.573, 6.448], [4.912, 2.136, 9.802], [5.433, 1.809, 6.99], [8.686, 4.574, 6.238], [9.888, 0.943, 11.758], [6.886, 1.523, 14.332], [0.568, 5.26, 11.816], [1.196, 0.878, 8.244], [7.444, 3.026, 14.225], [10.424, 8.464, 5.821], [7.564, 5.336, 19.623], [3.463, 3.012, 19.266], [4.059, 5.249, 17.717], [7.838, 4.491, 15.643], [10.128, 1.28, 23.082], [3.352, 9.034, 20.772], [4.394, 0.17, 20.13], [8.209, 7.532, 21.207], [8.188, 0.702, 16.887], [9.47, 6.776, 17.615], [0.658, 10.013, 17.944], [6.296, 1.17, 20.393], [6.628, 5.059, 24.47], [2.95, 8.237, 14.182], [4.879, 9.011, 24.835], [4.876, 2.442, 21.308], [4.88, 7.643, 23.364], [3.409, 0.804, 15.087], [3.124, 3.808, 22.884], [6.628, 6.526, 23.076], [10.131, 3.808, 22.887], [10.128, 5.057, 24.473], [3.126, 1.279, 23.079], [9.967, 1.281, 20.458], [4.875, 3.762, 24.835], [1.381, 9.007, 24.836], [9.118, 4.862, 17.219], [10.127, 6.527, 23.08], [9.65, 3.108, 19.487], [1.38, 3.761, 24.847], [1.377, 0.95, 24.897], [8.378, 0.954, 24.896], [5.237, 7.264, 13.41], [8.374, 6.205, 24.894], [6.635, 3.806, 22.887], [4.879, 0.952, 24.889], [4.866, 7.838, 21.276], [4.878, 2.393, 23.363], [6.635, 9.056, 22.881], [1.51, 6.816, 19.674], [1.377, 7.642, 23.362], [1.377, 6.204, 24.894], [8.379, 7.644, 23.362], [2.405, 4.847, 16.164], [4.805, 9.1, 17.374], [3.246, 7.692, 19.142], [1.588, 7.937, 21.217], [1.699, 1.362, 17.542], [10.128, 10.304, 24.467], [4.85, 3.338, 17.68], [1.947, 10.241, 19.55], [4.914, 5.136, 20.794], [3.13, 6.528, 23.08], [6.63, 10.308, 24.466], [10.13, 9.057, 22.88], [9.719, 9.751, 20.437], [8.005, 3.778, 18.576], [0.699, 0.973, 14.59], [1.377, 2.395, 23.371], [8.38, 2.397, 23.369], [3.127, 10.304, 24.466], [8.383, 3.762, 24.846], [8.151, 1.713, 21.127], [8.365, 8.192, 18.703], [3.127, 5.056, 24.471], [6.632, 1.278, 23.076], [6.321, 2.743, 19.108], [4.88, 6.204, 24.897], [8.381, 9.011, 24.837], [6.393, 6.515, 20.641], [3.127, 9.056, 22.879], [4.335, 1.215, 17.682], [9.585, 6.959, 14.279], [5.402, 6.917, 15.894], [0.181, 6.804, 15.87], [8.215, 8.252, 13.9], [4.285, 7.093, 17.61], [0.498, 8.01, 18.31], [3.094, 1.193, 18.963], [3.514, 3.161, 16.206], [6.981, 9.577, 20.242], [8.202, 0.576, 14.578], [8.359, 2.633, 16.711], [5.91, 1.271, 13.087], [1.44, 4.323, 17.924], [5.846, 7.308, 18.823], [0.807, 3.997, 19.511], [6.469, 9.069, 18.275], [0.236, 8.623, 14.127], [10.335, 5.742, 19.325], [4.708, 0.071, 16.002], [1.21, 2.329, 20.766], [3.695, 3.937, 20.963], [2.093, 5.013, 20.514], [1.902, 9.5, 16.432], [1.696, 8.091, 15.431], [5.607, 9.496, 14.807], [6.841, 8.187, 15.106], [3.507, 5.454, 14.564], [6.464, 4.347, 17.042], [9.957, 10.27, 14.466], [6.155, 1.355, 15.802], [3.34, 7.563, 11.637], [7.327, 4.439, 12.742], [9.795, 9.988, 16.293], [6.118, 4.995, 14.261], [7.346, 9.165, 16.616], [1.977, 1.894, 15.705]]}, "structure_after_r2SCAN": {"cell_angstrom": [10.5, 10.5, 30.0], "elements": "O Si Si Si O O O Si O O O O O O O Si O O Si Si O O Si O O Si O O Si O Si O Si O Si O O O Si O O O O O Si Si O O O Si O O O O Si O O Si O O O O O Si O Si O Si Si Si O O O O O Hf O Hf O O Hf Hf Hf Hf Hf O O O Hf O O O O Hf O Hf O O O O O O O O O O O O O Hf O Hf Hf O Hf Hf O O O O Hf Hf O O O Hf O O Hf O Hf Hf Hf O O O Hf O O O O Hf O O Ti O O O Ti O Ti O O O O O O O Ti Ti O O Ti O Ti O O Ti O Ti O O Ti O O Ti O O O Ti", "tags": "111010100110101011000100100011101000011111101111011010101000010100111010111121111111212121222221221212221222122122211111211122211122221122122121111111111111111111111111111111111111", "positions_angstrom": [[9.374, 0.522, 18.551], [7.028, 10.368, 9.745], [10.117, 10.385, 10.441], [6.634, 8.382, 7.361], [6.577, 0.217, 18.43], [3.826, 2.789, 8.676], [8.014, 2.909, 11.86], [9.465, 2.589, 8.128], [0.504, 2.255, 7.665], [2.43, 6.724, 16.662], [4.207, 9.583, 12.56], [0.215, 10.23, 7.622], [6.43, 10.031, 11.214], [9.564, 5.928, 5.941], [6.217, 1.234, 9.313], [0.152, 10.073, 5.987], [2.051, 5.162, 11.385], [5.346, 3.378, 10.656], [8.408, 1.641, 5.692], [4.251, 2.934, 7.136], [5.741, 6.997, 7.363], [4.237, 1.076, 10.908], [5.97, 5.375, 7.284], [7.142, 5.053, 6.22], [6.62, 5.381, 11.414], [5.689, 0.572, 5.954], [8.088, 7.968, 6.817], [10.138, 7.206, 8.252], [9.478, 2.502, 11.332], [0.208, 5.997, 13.218], [5.676, 4.896, 10.186], [8.391, 1.663, 7.326], [2.892, 6.32, 10.618], [6.766, 9.087, 8.803], [2.854, 0.858, 5.999], [1.548, 0.157, 5.327], [4.211, 0.313, 5.284], [0.953, 0.63, 9.808], [0.297, 7.333, 9.721], [-0.003, 3.66, 11.822], [4.29, 5.744, 10.01], [7.935, 6.468, 15.94], [1.899, 7.035, 9.534], [4.683, 4.481, 6.837], [8.169, 8.587, 20.355], [5.146, 0.201, 11.957], [1.024, 3.265, 15.37], [9.387, 2.51, 9.717], [3.076, 2.492, 6.074], [4.753, 5.879, 14.572], [10.493, 8.79, 10.468], [6.43, 4.784, 8.719], [8.644, -0.03, 9.753], [9.149, 4.119, 7.732], [3.82, 8.101, 12.993], [2.651, 0.53, 7.61], [8.454, 5.078, 13.796], [9.586, 7.378, 6.718], [9.504, 0.503, 5.293], [8.792, 3.213, 5.293], [6.974, 1.133, 5.103], [10.224, 6.134, 10.667], [6.045, 9.573, 6.448], [4.884, 2.084, 9.81], [5.433, 1.809, 6.99], [8.686, 4.574, 6.238], [9.886, 0.919, 11.742], [6.709, 1.346, 14.396], [0.474, 5.222, 11.82], [1.196, 0.878, 8.244], [7.269, 2.847, 14.286], [10.424, 8.464, 5.821], [7.274, 5.144, 19.679], [3.186, 2.777, 19.354], [3.824, 5.044, 17.827], [7.606, 4.283, 15.738], [9.833, 1.026, 23.176], [3.078, 8.804, 20.876], [4.139, -0.075, 20.213], [7.923, 7.295, 21.301], [7.969, 0.495, 16.981], [9.224, 6.562, 17.696], [0.434, 9.792, 18.018], [6.031, 0.943, 20.482], [6.333, 4.805, 24.564], [2.768, 8.129, 14.202], [4.584, 8.757, 24.929], [4.589, 2.196, 21.394], [4.584, 7.389, 23.458], [3.231, 0.596, 15.163], [2.828, 3.555, 22.978], [6.332, 6.273, 23.17], [9.836, 3.554, 22.981], [9.832, 4.804, 24.567], [2.831, 1.026, 23.173], [9.695, 1.055, 20.572], [4.58, 3.508, 24.929], [1.085, 8.754, 24.93], [8.866, 4.643, 17.317], [9.832, 6.274, 23.174], [9.396, 2.874, 19.574], [1.085, 3.507, 24.941], [1.082, 0.697, 24.991], [8.082, 0.7, 24.99], [5.027, 7.081, 13.462], [8.079, 5.952, 24.988], [6.34, 3.553, 22.981], [4.584, 0.698, 24.983], [4.573, 7.59, 21.356], [4.583, 2.139, 23.457], [6.34, 8.802, 22.975], [1.263, 6.582, 19.739], [1.082, 7.389, 23.456], [1.082, 5.95, 24.988], [8.083, 7.391, 23.456], [2.192, 4.631, 16.241], [4.583, 8.88, 17.444], [2.981, 7.5, 19.204], [1.317, 7.682, 21.289], [1.471, 1.136, 17.591], [9.833, 10.051, 24.561], [4.61, 3.138, 17.794], [1.69, 10.032, 19.627], [4.641, 4.88, 20.898], [2.834, 6.274, 23.174], [6.335, 10.054, 24.56], [9.835, 8.803, 22.974], [9.429, 9.532, 20.565], [7.756, 3.574, 18.683], [0.539, 0.752, 14.631], [1.082, 2.142, 23.465], [8.085, 2.143, 23.463], [2.832, 10.05, 24.56], [8.088, 3.508, 24.94], [7.87, 1.489, 21.209], [8.114, 7.97, 18.803], [2.832, 4.803, 24.565], [6.336, 1.025, 23.17], [6.07, 2.526, 19.2], [4.584, 5.951, 24.991], [8.086, 8.757, 24.931], [6.108, 6.278, 20.754], [2.832, 8.802, 22.973], [4.115, 1.001, 17.77], [9.388, 6.763, 14.352], [5.182, 6.698, 15.95], [-0.036, 6.59, 15.933], [7.989, 8.009, 13.986], [4.045, 6.895, 17.705], [0.253, 7.787, 18.376], [2.865, 0.958, 19.041], [3.298, 2.95, 16.3], [6.706, 9.348, 20.332], [8.011, 0.386, 14.63], [8.112, 2.418, 16.811], [5.746, 1.132, 13.137], [1.204, 4.124, 17.996], [5.584, 7.089, 18.912], [0.55, 3.768, 19.581], [6.239, 8.849, 18.367], [0.019, 8.432, 14.215], [10.079, 5.512, 19.4], [4.522, -0.134, 16.082], [0.937, 2.107, 20.886], [3.406, 3.686, 21.073], [1.828, 4.781, 20.588], [1.683, 9.262, 16.5], [1.509, 7.882, 15.458], [5.399, 9.281, 14.88], [6.621, 7.962, 15.203], [3.313, 5.229, 14.63], [6.212, 4.122, 17.105], [9.771, 10.083, 14.556], [5.96, 1.15, 15.852], [3.207, 7.481, 11.662], [7.207, 4.28, 12.789], [9.59, 9.812, 16.364], [5.951, 4.837, 14.274], [7.129, 8.949, 16.702], [1.783, 1.678, 15.779]]}, "run_times": ["melt and quench of 2 cells with the learned potential PET-MAD, 64 runs (180 atoms): 2,387 to 5,662 s each on 4 vCPUs (AMD EPYC, Intel Xeon).", "r²SCAN relaxation, 128 runs (180 atoms): 97 to 650 s each on 16 vCPUs (AMD EPYC, Intel Xeon).", "HSE06 single point, 4 runs (180 atoms): 464 to 600 s each on 16 vCPUs (AMD EPYC)."]}